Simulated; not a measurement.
{"title": "A matched pair for the selective deposition of Mo: Mo(NtBu)₂(NMe₂)₂, with no inhibitor, on Co(0001) and on SiO₂", "precursor": "Mo(NtBu)₂(NMe₂)₂ [bis(tert-butylimido)bis(dimethylamido)molybdenum]", "co-reactant": "H₂ [hydrogen]", "series": ["Selective deposition: Mo(NtBu)₂(NMe₂)₂ [bis(tert-butylimido)bis(dimethylamido)molybdenum], with no inhibitor, on two surfaces. The first is each member in turn, and the second is amorphous SiO₂ with 4.1 OH per nm²", "Selective deposition: each precursor, with no inhibitor, on two surfaces. The first is bare Co(0001), and the second is amorphous SiO₂ with 4.1 OH per nm²"], "method": "Plane-wave PAW DFT, on periodic slabs. Learned potentials quenched any glass and proposed the poses and paths, and r²SCAN+rVV10 refined the lowest, so it gives the structures, bond lengths and charges. The other functionals' energies are single points on those structures, with hybrids only where the slab has a gap. A lower pose or path may exist, and only a few sorts of first reaction were searched.", "known_errors": "Such calculations failed our test of whether they predict a measured selectivity. A kinetic rule, which we fixed beforehand, turned their energies into a call of growth on one surface, on the other, or with no selectivity. It was right for 22 of 50 published cases (44%), where always saying “no selectivity” is right for 25. Of the 25 selective cases it got 6 and had 3 backwards, and it called 9 of the other 25 selective. Where all the functionals agreed it was right for 19 of 38. On 24 further cases it got 11, as does that same guess. This tests the slabs, the energies and that rule together, and says nothing of any one energy's accuracy. The simpler comparisons of rates that are given here weren't tested themselves, and neither they nor the methods' agreement should be read as a forecast of whether or where a film grows. Each surface is one small, ideal patch, which is taken to stay as it is. A rate is that of the most reactive site that was found, however scarce, so a face with few such sites can seem as reactive as one with many. Steps, grain boundaries, dirt, later reactions, the precursor's decomposition in the gas and the growth of nuclei are left out, so a ratio of first steps' rates isn't a film's selectivity. This method's transition states missed our check against measurements: r²SCAN+rVV10 put 18 of 19, mostly of small molecules on silicon and metals, lower against the gas than experiments do, and was off by 0.38 eV on average (76% of their mean size, or 3.7 decades in a rate at 250 °C), and rev-vdW-DF2 by 0.30 eV (59%). A second check judged r²SCAN+rVV10's mean errors by pass marks that we fixed beforehand. Its measurements are mostly of small molecules, and its desorptions mostly of weakly bound ones, near 200 K. The 55 free-energy barriers to desorption from metals were 22% off, mostly too high, which passes, but is no better than guessing one value for all (rev-vdW-DF2 was 30% off, mostly too low, and misses). Without Au and Ag r²SCAN+rVV10's error is 32%, which would miss. The 31 on bare oxides and graphite were 18% off, which passes (rev-vdW-DF2 was 29% off, and misses). The 20 prefactors of desorption were 1.5 decades off, mostly too high, which only just passes, but is no better than guessing one value for all. The 16 free-energy barriers to a first reaction on metals were 26% off, mostly too low, which misses (rev-vdW-DF2 was 26% off, mostly too low, and misses). The 14 free-energy barriers to a layer's decomposition on metals were 51% off, mostly too high, which misses, and is no better than guessing one value for all (rev-vdW-DF2 was 50% off, and misses). The worst was four times too high, in a perfect layer that left its fragments no free site, and 3 more layers gave no value. The 10 chances that a precursor reacts at a collision were 4.2 decades off, too high in 8, which misses, and is no better than guessing one value for all (rev-vdW-DF2 was 4.0 decades off, too high in 8, and misses). About half of those references are our estimates from the dose that saturates a face, whereas the calculation is for its best site. The 12 chances that H₂ or CH₄ reacts at a collision with a metal were 1.6 decades off, too high in 12, which passes (rev-vdW-DF2 was 1.0 decades off, too high in 10, and passes). The 43 full layers' densities were 27% off, which misses. On metals the outcome was right for 42 of 43 molecules that react on heating, and 18 of 27 that leave whole, which misses. Another 5 of its slowest cases hadn't ended. No rate was checked for a precursor of Mo, Ru or Hf, on a native oxide, or for any precursor on a layer. The SiO₂ slab isn't in its lowest form. The values here count from the slab as it was prepared, unless they say otherwise.", "definitions": "Energies are electronic ones, in eV, with no zero-point term. A binding energy, a top and a reaction energy count from the surface and the molecule apart, and are negative where they lie lower. A reaction's top is its highest saddle, or what stands in for one, and its products may lie higher still. Its barrier is that top above the whole molecule's bound state, as it's given. No barrier was searched between that state and the gas or a path's start, so the desorption barrier is taken as the binding's size. A reaction's values are those of the site where its path was followed, and its product may lie lower at another. A table of the fastest reaction's rates takes each method's own fastest at each temperature. A star marks what is bound to the surface, and ·H a molecule or ligand that has taken up a hydrogen.", "rates": {"about": "Rates are by transition-state theory, from each named method's energies on r²SCAN+rVV10's structures, with a value for each temperature. The spread is the range of the methods' logarithms. rev-vdW-DF2 and optB88-vdW are close kin, so their agreement shows little. Gases are ideal, with their translation, rigid rotation, symmetry number and spin. Calculated vibrations are r²SCAN+rVV10's harmonic ones, of the whole molecule and of the surface's light atoms that it engages. A small imaginary one counts as real, and any under 50 cm⁻¹ is raised to that. Estimated vibrations come from a rule of ours, which turns a gas's rigid motions into soft vibrations and is fitted to calculated ones, so their prefactors are only typical ones. On 919 calculated states, most of them outside that fit, it misses the free energy's thermal part by 12% on average (about 13-fold in a rate at 280 °C), and by far more with bulky ligands, so it's shifted to match a like calculated state where there is one. Where H₂ meets a precursor's fragment, the estimate for a top or an added product is instead the median of the like calculated ones, which misses those by 7% on average. Every site is taken to cover 0.2 nm², to match the calculated one, to ignore its neighbours and to trap each molecule that strikes it while it's empty. Desorption follows from that by detailed balance. “At once” marks a constant over kT/h, about 10¹³ s⁻¹, where this theory fails and no spread is given. A reaction's rate is how fast an unreacted site is converted for good, if that were its only reaction. A product can fall back until its by-product leaves, or until a further step uses it up, which is assumed to take a second. Only the time that a site spends unreacted is counted, so a rate can exceed that step's. A reaction with no barrier, whose product lies below the bound molecule, is taken straight from the gas, with no wait as that molecule, so its rate is an upper limit. An H atom that splits off an arriving molecule on a metal is assumed not to return. The rate includes the wait for a molecule, so it can't exceed the collisions, and methods that all reach that limit may still differ on the barrier. Tunnelling, other conformers and a weakly bound molecule's free gliding are left out, so the spread isn't the whole error. These are single steps on an ideal face, and not rates of growth.", "celsius": [150, 250, 350], "pressures_Pa": {"precursor": 10, "co-reactant": 100}}, "surfaces": {"Co(0001)": {"is": "bare Co(0001)", "work_function_eV": {"r²SCAN+rVV10": 5.1}}, "SiO₂": {"is": "amorphous SiO₂ with 4.1 OH per nm²", "note": "This is one patch of 1.5 nm² of one glass, whose sites differ from each other and from other patches'. It has strained small rings, and hollows about 5 Å deep.", "slab's_band_edges_from_the_vacuum_eV": {"r²SCAN+rVV10": {"highest_filled": -8.15, "lowest_empty": -1.93}, "HSE06-D3(BJ)": {"highest_filled": -9.09, "lowest_empty": -1.75}}}}, "precursor_on_the_clean_surfaces": {"Co(0001)": {"cell": "1.47 nm², 112 atoms before the gas, 3×3 k-points and 510 eV", "whole_molecule": {"held_by": "3 bonds between its N and the face's Co and 3 bonds between its Mo and the face's Co", "shortest_distances_Å": {"its N to the face's Co": 1.96, "its Mo to the face's Co": 2.75}, "its_most_stretched_bond": "Mo–N, by 5%", "bader_charge_of_the_bound_molecule_e": -0.3, "binding_energy_eV": {"r²SCAN+rVV10": -2.84, "rev-vdW-DF2": -2.19, "optB88-vdW": -2.33, "spread": "0.65 eV (23%)"}, "vibrations": "calculated", "desorption": {"log10_prefactor_per_second_at_250_C": 23.2, "log10_rate_constant_per_second": {"r²SCAN+rVV10": [-10.2, -3.8, 0.5], "rev-vdW-DF2": [-2.5, 2.5, 5.8], "optB88-vdW": [-4.2, 1.1, 4.6], "spread": [7.7, 6.3, 5.3]}}}, "fastest_reaction_by_r²SCAN+rVV10_at_250_C": {"equation": "Mo(NtBu)₂(NMe₂)₂ → Mo(NtBu)(NMe₂)₂* + NtBu*", "doubts": ["Some of these results are doubtful; see the notes after them."], "sort": "scission of its Mo–NtBu bond", "lengths_at_its_top_Å": {"Mo–N, parting": 2.73}, "bader_charge_of_the_gas's_atoms_at_its_end_e": -0.84, "barrier_eV": {"r²SCAN+rVV10": 0.18, "rev-vdW-DF2": 0.11, "optB88-vdW": 0.13, "spread": "0.07 eV (39%)"}, "top_eV": {"r²SCAN+rVV10": -2.66, "rev-vdW-DF2": -2.08, "optB88-vdW": -2.2, "spread": "0.58 eV (22%)"}, "reaction_energy_eV": {"r²SCAN+rVV10": -3.91, "rev-vdW-DF2": -3.33, "optB88-vdW": -3.48, "spread": "0.58 eV (15%)"}, "vibrations": "calculated", "log10_prefactor_per_second_at_250_C": 12.1, "notes_on_the_results": {"doubts": ["One of its bonds parts where no saddle was located, so its saddle is that of another stage.", "Its reaction energy is that of a lower form of the product, to which no way was calculated."]}}, "log10_rate_of_the_fastest_reaction_per_site_per_second": {"r²SCAN+rVV10": [4.2, 4.1, 4.1], "rev-vdW-DF2": [4.2, 4.1, 4.1], "optB88-vdW": [4.2, 4.1, 4.1], "spread": [0.0, 0.0, 0.0]}, "other_reactions": [{"equation": "Mo(NtBu)₂(NMe₂)₂ → Mo(NtBu)₂(NMe₂)* + NMe₂*", "doubts": ["Some of these results are doubtful; see the notes after them."], "r²SCAN+rVV10": {"top_eV": -2.61, "reaction_energy_eV": -3.67}, "notes_on_the_results": {"doubts": ["Its top is a constrained structure, and no saddle.", "On its path the molecule comes near its periodic image, so the values include that contact."]}}, {"equation": "Mo(NtBu)₂(NMe₂)₂ → C₁₂H₂₉MoN₄* + H*, by C–H scission", "r²SCAN+rVV10": {"top_eV": -2.15, "reaction_energy_eV": -2.93}}]}, "SiO₂": {"cell": "1.45 nm², 101 atoms before the gas, 1×1 k-points and 540 eV", "whole_molecule": {"held_by": "2 hydrogen bonds between its N and the face's H", "shortest_distances_Å": {"its N to the face's H": 1.77}, "bader_charge_of_the_bound_molecule_e": 0.15, "binding_energy_eV": {"r²SCAN+rVV10": -1.36, "rev-vdW-DF2": -1.24, "optB88-vdW": -1.6, "HSE06-D3(BJ)": -1.43, "ωB97M-V": -1.3, "spread": "0.36 eV (26%)"}, "vibrations": "calculated", "desorption": {"log10_prefactor_per_second_at_250_C": 21.2, "log10_rate_constant_per_second": {"r²SCAN+rVV10": [6.0, 8.9, 10.9], "rev-vdW-DF2": [7.5, 10.1, 11.9], "optB88-vdW": [3.1, 6.6, 8.9], "HSE06-D3(BJ)": [5.2, 8.3, 10.3], "ωB97M-V": [6.7, 9.5, 11.4], "spread": [4.4, 3.5, 3.0]}}}, "fastest_reaction_by_r²SCAN+rVV10_at_250_C": {"equation": "O–H* + Mo(NtBu)₂(NMe₂)₂ → O–Mo(NtBu)₂(NMe₂)* + HNMe₂", "doubts": ["Some of these results are doubtful; see the notes after them."], "sort": "exchange of its NMe₂ with the face's O–H", "reaction_energy_with_the_by_product_in_the_gas_eV": {"r²SCAN+rVV10": -1.48, "rev-vdW-DF2": -1.34, "optB88-vdW": -1.65, "HSE06-D3(BJ)": -1.62, "ωB97M-V": -1.53, "spread": "0.31 eV (21%)"}, "desorption_barrier_of_the_by_product_eV": {"r²SCAN+rVV10": 0.76, "rev-vdW-DF2": 0.64, "optB88-vdW": 0.73, "HSE06-D3(BJ)": 0.6, "ωB97M-V": 0.75, "spread": "0.16 eV (21%)"}, "vibrations": "calculated", "notes_on_the_results": {"doubts": ["No barrier was found on the path to its product, so its rate is an upper limit."]}}, "log10_rate_of_the_fastest_reaction_per_site_per_second": {"r²SCAN+rVV10": [4.2, 4.1, 4.1], "rev-vdW-DF2": [4.2, 4.1, 4.1], "optB88-vdW": [4.2, 4.1, 4.1], "HSE06-D3(BJ)": [4.2, 4.1, 4.1], "ωB97M-V": [4.2, 4.1, 4.1], "spread": [0.0, 0.0, 0.0]}, "other_reactions": [{"equation": "O–H* + Mo(NtBu)₂(NMe₂)₂ → O–Mo(NtBu)(NHtBu)(NMe₂)₂*", "doubts": ["Some of these results are doubtful; see the notes after them."], "r²SCAN+rVV10": {"top_eV": -1.3, "reaction_energy_eV": -1.75}, "notes_on_the_results": {"doubts": ["At 250 °C its product mostly falls back.", "Another proposed path, which might be lower, came to nothing in DFT."]}}]}}, "co_reactant_on_the_clean_surface": {"Co(0001)": {"cell": "0.84 nm², 64 atoms before the gas, 3×3 k-points and 510 eV", "whole_molecule": {"held_by": "2 bonds between its H and the face's Co", "shortest_distances_Å": {"its H to the face's Co": 1.62}, "its_most_stretched_bond": "H–H, by 18%", "bader_charge_of_the_bound_molecule_e": -0.08, "binding_energy_eV": {"r²SCAN+rVV10": -0.34, "rev-vdW-DF2": -0.27, "optB88-vdW": -0.21, "spread": "0.13 eV (38%)"}, "vibrations": "calculated", "desorption": {"log10_prefactor_per_second_at_250_C": 14.1, "log10_rate_constant_per_second": {"r²SCAN+rVV10": [10.8, 11.4, 11.9], "rev-vdW-DF2": [11.6, 12.1, 12.4], "optB88-vdW": [12.4, 12.7, 12.9], "spread": [1.6, 1.3, 1.0]}}}, "fastest_reaction_by_r²SCAN+rVV10_at_250_C": {"equation": "H₂ → H* + H*", "doubts": ["Some of these results are doubtful; see the notes after them."], "sort": "scission of its H–H bond", "lengths_at_its_top_Å": {"H–H, parting": 1.14}, "bader_charge_of_the_gas's_atoms_at_its_end_e": -0.71, "barrier_eV": {"r²SCAN+rVV10": 0.06, "rev-vdW-DF2": 0.06, "optB88-vdW": 0.09, "spread": "0.03 eV"}, "top_eV": {"r²SCAN+rVV10": -0.27, "rev-vdW-DF2": -0.21, "optB88-vdW": -0.11, "spread": "0.16 eV (59%)"}, "reaction_energy_eV": {"r²SCAN+rVV10": -1.28, "rev-vdW-DF2": -0.98, "optB88-vdW": -0.89, "spread": "0.39 eV (30%)"}, "vibrations": "calculated", "notes_on_the_results": {"doubts": ["By r²SCAN+rVV10 at 250 °C its H could return within a second, so its rate holds only if that H is carried off."]}}, "log10_rate_of_the_fastest_reaction_per_site_per_second": {"r²SCAN+rVV10": [6.3, 6.2, 6.2], "rev-vdW-DF2": [6.2, 6.2, 6.1], "optB88-vdW": [6.1, 6.0, 5.9], "spread": [0.2, 0.2, 0.3]}}}, "co_reactant_on_what_the_precursor_leaves_at_250_C": {"SiO₂": {"the_fragment": "It's the product of O–H* + Mo(NtBu)₂(NMe₂)₂ → O–Mo(NtBu)₂(NMe₂)* + HNMe₂. The fragment is taken as given. By r²SCAN+rVV10 at 250 °C and 10 Pa it forms at 10^4.1 s⁻¹ for each site. An atom that is called the face's may be the fragment's.", "cell": "1.45 nm², 138 atoms before the gas, 1×1 k-points and 540 eV", "whole_molecule": {"held_by": "no bond or hydrogen bond, going by distances", "shortest_distances_Å": {"its H to the face's Si": 3.31}, "bader_charge_of_the_bound_molecule_e": 0.0, "binding_energy_eV": {"r²SCAN+rVV10": -0.06, "rev-vdW-DF2": -0.07, "optB88-vdW": -0.1, "HSE06-D3(BJ)": -0.09, "ωB97M-V": -0.08, "spread": "0.04 eV"}, "vibrations": "calculated", "desorption": {"log10_prefactor_per_second_at_250_C": 12.5, "log10_rate_constant_per_second": {"r²SCAN+rVV10": [12.9, 12.8, 12.8], "rev-vdW-DF2": [12.8, 12.7, 12.7], "optB88-vdW": [12.4, 12.4, 12.4], "HSE06-D3(BJ)": [12.5, 12.5, 12.5], "ωB97M-V": [12.6, 12.6, 12.6], "spread": [0.5, 0.4, 0.4]}}}, "fastest_reaction_by_r²SCAN+rVV10_at_250_C": {"equation": "Mo(NtBu)₂(NMe₂)* + H₂ → MoH(NtBu)₂* + HNMe₂", "sort": "transfer of its hydrogen to the fragment's NMe₂", "lengths_at_its_top_Å": {"H–H, parting": 0.97, "H–N, forming": 1.46, "Mo–H, forming": 1.89}, "barrier_eV": {"r²SCAN+rVV10": 1.22, "rev-vdW-DF2": 1.27, "optB88-vdW": 1.3, "HSE06-D3(BJ)": 1.25, "ωB97M-V": 1.34, "spread": "0.12 eV (10%)"}, "top_eV": {"r²SCAN+rVV10": 1.17, "rev-vdW-DF2": 1.2, "optB88-vdW": 1.2, "HSE06-D3(BJ)": 1.16, "ωB97M-V": 1.26, "spread": "0.10 eV (9%)"}, "reaction_energy_with_the_by_product_in_the_gas_eV": {"r²SCAN+rVV10": 0.88, "rev-vdW-DF2": 0.88, "optB88-vdW": 0.93, "HSE06-D3(BJ)": 0.7, "ωB97M-V": 0.62, "spread": "0.31 eV (35%)"}, "desorption_barrier_of_the_by_product_eV": {"r²SCAN+rVV10": 1.06, "rev-vdW-DF2": 0.93, "optB88-vdW": 1.07, "HSE06-D3(BJ)": 0.96, "ωB97M-V": 1.06, "spread": "0.14 eV (13%)"}, "vibrations": "calculated", "log10_prefactor_per_second_at_250_C": 10.2}, "log10_rate_of_the_fastest_reaction_per_site_per_second": {"r²SCAN+rVV10": [-10.7, -8.0, -6.1], "rev-vdW-DF2": [-11.1, -8.3, -6.4], "optB88-vdW": [-11.1, -8.3, -6.4], "HSE06-D3(BJ)": [-10.7, -7.9, -6.0], "ωB97M-V": [-11.9, -8.9, -6.9], "spread": [1.2, 1.0, 0.9]}, "other_reactions": [{"equation": "Mo(NtBu)₂(NMe₂)* + H₂ → MoH(NtBu)(NHtBu)(NMe₂)*", "doubts": ["Some of these results are doubtful; see the notes after them."], "r²SCAN+rVV10": {"top_eV": 1.37, "reaction_energy_eV": 0.03}, "notes_on_the_results": {"doubts": ["At 250 °C its product mostly falls back.", "Its reaction energy is that of a lower form of the product, to which no way was calculated."]}}]}}, "comparison": {"about": "These are calculated steps on ideal slabs, and no forecast of whether or where a film grows, even where the methods agree. A rule that we built on such steps called 22 of 50 published cases of selective deposition rightly (44%), where always saying “no selectivity” gets 25. What follows comes from the same states as the rates above. The precursor's uptake is how often an empty site gains it for at least a second. Where the bound molecule stays that long, every collision is assumed to count, less any that a calculated saddle before that state turns back. Otherwise it's the collisions times the chance of its likeliest reaction that leaves its central atom there. It has a range where a product can fall back or carry that atom off, or where the whole molecule, if it ignored its neighbours, would fill most sites but leaves within a second, as the further step that uses that state up takes a second or no time. Where r²SCAN+rVV10 has a by-product leave within that second, its calculated exit is the further step, and gives no range.", "log10_of_the_precursor's_uptake_on_Co(0001)_over_that_on_SiO₂": {"r²SCAN+rVV10": [0.0, 0.0, 0.0], "rev-vdW-DF2": [0.0, 0.0, 0.0], "optB88-vdW": [0.0, 0.0, 0.0], "spread": [0.0, 0.0, 0.0]}, "at_250_C": "By r²SCAN+rVV10, on Co(0001) the precursor binds by 2.8 eV and stays, and is assumed to be taken up at every collision, which is an upper limit, as any barrier on its way in is left out. On SiO₂ the precursor is taken up by reacting (O–H* + Mo(NtBu)₂(NMe₂)₂ → O–Mo(NtBu)₂(NMe₂)* + HNMe₂), at about 10^4 s⁻¹. On SiO₂ DFT didn't search for a barrier on the way to that path's start, so the rate may be too high. Its calculated uptake is within tenfold on the two by all 3 methods. It's over 1 s⁻¹ on both by all 3 methods."}, "run_times": {"about": "Measured hours of all the calculations that this pair draws on, most of which other records share. A card is a GPU.", "programs": ["dft", "dft", "PET-MAD-S 1.6.0", "PET-OMat-S 1.0.0", "simple-dftd3 1.7"], "r²SCAN+rVV10": {"core_hours": 5148.59}, "rev-vdW-DF2": {"core_hours": 186.92}, "optB88-vdW": {"core_hours": 120.71}, "HSE06-D3(BJ)": {"core_hours": 2.9, "card_hours": 0.08}, "ωB97M-V": {"core_hours": 14.73, "card_hours": 0.17}, "searches, and other runs": {"core_hours": 540.28, "card_hours": 0.12}}}